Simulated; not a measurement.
{"formula": "In2Ti5N3", "space_group": "R-3m", "property": "electron–phonon coupling and superconductivity", "method": {"name": "Harmonic phonons and their coupling to the electrons by linear response in r²SCAN, without spin–orbit coupling, and then the isotropic Eliashberg equations, with an assumed μ* of 0.13, the conventional value (arXiv:cond-mat/9604124), which we take at the phonons' root mean square energy", "program": "dft", "known_error": "In our tests on 39 superconductors it gave 0.3 to 5.5 times the measured transition temperature, and typically 1.3 times, on 20 its λ was typically 1.5 times the value inferred from experiment, and a few metals that hardly superconduct, or don't, got transitions of up to 12 K."}, "notes": ["The mesh of phonons stands for a supercell 12 Å wide. The electrons' smearing of 0.4 eV, with which the phonons were calculated, can hide a weak charge-density wave. For the sums over the Fermi surface, the phonons and their coupling were interpolated onto a much denser mesh.", "Spin fluctuations are left out, and if they are strong here they would lower the transition, or remove it.", "Our own script gets the gap at 0 K, which is Δ and not 2Δ, from the isotropic transition by Mitrović's fit, the coherence length from that gap, and the penetration depth from λ and the plasma energy, as means over directions for a crystal without defects."], "caution": "Some of these results are doubtful; see the notes after them.", "structure": {"cell": {"a": 3.06, "c": 49.282}, "sites": [["In", "6c", 0, 0, 0.0953], ["Ti", "3a", 0, 0, 0], ["Ti", "6c", 0, 0, 0.1894], ["Ti", "6c", 0, 0, 0.2867], ["N", "3b", 0, 0, 0.5], ["N", "6c", 0, 0, 0.3585]], "relaxed_in": "r²SCAN", "starting_structure": "a calculated one, made by putting other elements into a structure from the Materials Project or the Crystallography Open Database and relaxing it with the learned potential PET-OMat"}, "values": {"electron_phonon_coupling_lambda": 0.53, "lambda_by_the_element_that_moves": {"In": 0.07, "Ti": 0.34, "N": 0.12}, "three_lowest_branches_share_of_lambda_percent": 7, "most_strongly_coupled_share_of_the_zone_that_gives_half_of_lambda_percent": 43, "superconducting_temperature_K": 3.1, "superconducting_temperature_at_other_mu_star_K": {"0.10": 5.0, "0.16": 1.7}, "superconducting_temperature_anisotropic_K": 4.8, "superconducting_temperature_by_mcmillans_formula_K": 3.5, "superconducting_temperature_by_allen_and_dynes_formula_K": 3.6, "superconducting_gap_meV": 0.47, "gap_spread_percent": 110, "london_penetration_depth_nm": 85, "coherence_length_nm": 81, "sommerfeld_coefficient_with_phonon_enhancement_mJ_per_K2_per_mol_of_formula_units": 20, "states_of_both_spins_at_fermi_level_per_eV_per_atom": 0.55, "plasma_energy_eV": 2.9, "root_mean_square_fermi_speed_1e6_m_per_s": 0.28, "coupling_weighted_logarithmic_mean_phonon_energy_meV": 32, "coupling_weighted_root_mean_square_phonon_energy_meV": 40, "lambda_times_mean_square_phonon_energy_meV2": 830, "phonon_energy_below_which_half_of_lambda_lies_meV": 30, "highest_phonon_energy_meV": 72}, "ground_state": {"method": "r²SCAN", "program": "dft", "energy_above_hull_meV_per_atom": 12, "magnetic_order": "none"}, "notes_on_the_results": {"notes": ["The anisotropic transition temperature is from equations that let the gap vary over the Fermi surface, and follow the density of states away from the Fermi level. At a quarter of that temperature, the middle 90% of the states at the Fermi level have gaps of 0.30 to 0.97 meV, a spread of 109% of their mean.", "With an eighth of the points on the mesh for the Fermi surface, λ comes out within 1%, and the transition within 0.1 K. The full mesh's density of states is within 3% of the converged one. The phonons' own mesh wasn't refined. At q = (0, 0, 1.5) and q = (0.5, 0, 0.5) in the reciprocal axes of the cell that is given, where a distortion would double the primitive cell, the phonons are merely interpolated, so an instability there could be missed."]}, "run_times": {"this_property": ["r²SCAN single point, 2 runs (10 atoms): 6 s (100 k-points) and 13 s (676 k-points) on 4 vCPUs (AMD EPYC).", "r²SCAN relaxation (10 atoms, 361 k-points, 4 steps): 9 s on 16 vCPUs (AMD EPYC).", "r²SCAN DFPT electron–phonon coupling with its ground state, Boltzmann resistivity and Eliashberg equations (10 atoms, 432 k-points, 16-point q-mesh, 8,192-point fine k- and q-mesh): 56 min on 60 vCPUs (Intel Xeon).", "Together these used 56 vCPU-hours."]}}